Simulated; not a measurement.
{"formula": "Sc8Ga2Sn", "space_group": "C2/m", "property": "magnetic moments under pressure", "method": {"name": "r²SCAN, from cells of slightly less and more volume with the shape and atoms relaxed, at 0 K", "program": "dft", "known_error": "In our tests of r²SCAN on three strongly magnetic metals, the net moment's fall with pressure was within 12% of the measured one in two of them, but three times too small in YFe₂, and in 29 crystals whose d ln m/d ln V was 1 or more, another meta-GGA found no magnetic order in half, and typically differed by a factor of two in the rest."}, "notes": ["The values leave out spin–orbit coupling."], "caution": "The crystal's structure or ground state is in some doubt; see the notes after the results.", "values": {"log_moment_slope_with_log_volume": 1.68, "hydrostatic_bulk_modulus_GPa": 68.6}, "structure": {"cell": {"a": 15.568, "b": 4.604, "c": 7.494, "beta": 116.24}, "sites": [["Sc", "4i", 0.1038, 0, 0.4613], ["Sc", "4i", 0.1807, 0, 0.9336], ["Sc", "4i", 0.3346, 0, 0.7621], ["Sc", "4i", 0.4634, 0, 0.2576], ["Ga", "4i", 0.2989, 0, 0.3425], ["Sn", "2a", 0, 0, 0]], "relaxed_in": "r²SCAN", "starting_structure": "a calculated one from the Alexandria database"}, "ground_state": {"method": "r²SCAN", "program": "dft", "energy_above_hull_meV_per_atom": 61, "magnetic_order": "ferromagnetic", "kind_of_order_is_decided_in_this_method": false}, "notes_on_the_results": {"notes": ["With 2% less and more volume (steps of 0.02 in ln V), and the shape and atoms relaxed, in the same magnetic order, the pressure changes by +1.43 and −1.32 GPa, which is a bulk modulus of 68.6 GPa. Each 1% of volume changes a by 0.41%, b by 0.32% and c by 0.26%, and the angles too.", "The integral of the spin density's size, which is 0.36 μB per atom, changes by −3.30% when squeezed and by +3.42% when stretched, so d ln m/d ln V is 1.68. The net moment changes by −0.117 and +0.125 μB per formula unit.", "The remaining notes are on the crystal's structure and ground state.", "The magnetic order is undecided, since the lowest states are too close to rank with confidence. DFT often gives a metal weak moments that the real one lacks, so this one's may not be real."]}, "run_times": {"this_property": ["r²SCAN relaxation in a fixed cell, 9 runs (11 atoms, 384 k-points, spin-polarised): from 54 s (2 steps) to 3.5 min (4 steps) on 16 vCPUs, summing to 16 min."]}}